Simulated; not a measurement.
{"series": "The ions of RuH(PF3)ₙ, in the gas", "what_changes": "the number of PF3 ligands, n", "about": "These values are gathered from the members' own records, and the series may have further members that aren't given here. A pair of members is compared in the methods that have both. The methods disagree on it if two put it in opposite orders, each by more than any stated margin, and it's otherwise too close to tell if one is within that margin. Signs are counted likewise. A percentage is null where the mean size is within the margin. Agreement between methods doesn't show that they're right.", "quantities": [{"quantity": "the vertical ionisation energy, in eV", "methods_and_checks": ["Single points in PySCF, in a triple-zeta basis with diffuse functions (quadruple zeta for CCSD(T)), on ωB97X-D3(BJ) structures, with a shared spin–orbit shift and, unless the value is vertical, zero-point energy. A member may never have been made. The check that follows covers only the members that are marked as within it. On 24 measured vertical ionisation energies of transition metals' compounds (d⁰ and d¹⁰ halides and oxides, metallocenes and two carbonyls), ωB97M-V is off by a mean of 0.22 eV (2.3%), which passes the limit of 5% that was set beforehand, as do its trends."], "members": [{"member": "RuH", "note": "The lowest state of RuH⁺ at the neutral's structure differs from the neutral's by more than one electron's orbital, so a spectrum's first strong band may be another's.", "ωB97M-V": 8.24, "PBE0-D3(BJ)": 8.27, "r²SCAN-D4": 8.33, "B2GP-PLYP-D3(BJ)": 8.2, "CCSD(T)": 8.16}, {"member": "RuH(PF3)", "ωB97M-V": 8.11, "PBE0-D3(BJ)": 8.09, "r²SCAN-D4": 8.11, "B2GP-PLYP-D3(BJ)": 8.25, "CCSD(T)": 8.21}, {"member": "RuH(PF3)2", "ωB97M-V": 7.7, "PBE0-D3(BJ)": 7.76, "r²SCAN-D4": 7.69, "B2GP-PLYP-D3(BJ)": 7.83}, {"member": "RuH(PF3)3", "ωB97M-V": 8.17, "PBE0-D3(BJ)": 8.21, "r²SCAN-D4": 8.11, "B2GP-PLYP-D3(BJ)": 8.31}, {"member": "RuH(PF3)4", "ωB97M-V": 8.12, "PBE0-D3(BJ)": 8.12, "r²SCAN-D4": 8.02, "B2GP-PLYP-D3(BJ)": 8.25}], "agreement": {"margin": 0.05, "all methods": {"on_each_member's_sign": {"agree": 5, "disagree": 0}, "on_each_pair's_order": {"agree": 4, "disagree": 1, "too_close_to_tell": 5}}, "PBE0-D3(BJ) against ωB97M-V": {"on_each_member's_sign": {"agree": 5, "disagree": 0}, "on_each_pair's_order": {"agree": 8, "disagree": 0, "too_close_to_tell": 2}, "mean_difference": 0.022, "mean_absolute_difference_as_percent_of_the_mean_size": 0.4, "mean_absolute_difference_in_changes_between_members_as_percent_of_their_mean_size": 17.5}, "r²SCAN-D4 against ωB97M-V": {"on_each_member's_sign": {"agree": 5, "disagree": 0}, "on_each_pair's_order": {"agree": 7, "disagree": 0, "too_close_to_tell": 3}, "mean_difference": -0.016, "mean_absolute_difference_as_percent_of_the_mean_size": 0.6, "mean_absolute_difference_in_changes_between_members_as_percent_of_their_mean_size": 38.6}, "B2GP-PLYP-D3(BJ) against ωB97M-V": {"on_each_member's_sign": {"agree": 5, "disagree": 0}, "on_each_pair's_order": {"agree": 5, "disagree": 1, "too_close_to_tell": 4}, "mean_difference": 0.1, "mean_absolute_difference_as_percent_of_the_mean_size": 1.4, "mean_absolute_difference_in_changes_between_members_as_percent_of_their_mean_size": 32.5}, "CCSD(T) against ωB97M-V": {"on_each_member's_sign": {"agree": 2, "disagree": 0}, "on_each_pair's_order": {"agree": 0, "disagree": 0, "too_close_to_tell": 1}, "mean_difference": 0.01, "mean_absolute_difference_as_percent_of_the_mean_size": 1.1, "mean_absolute_difference_in_changes_between_members_as_percent_of_their_mean_size": 138.5}}}, {"quantity": "the adiabatic ionisation energy, in eV", "methods_and_checks": ["Single points in PySCF, in a triple-zeta basis with diffuse functions (quadruple zeta for CCSD(T)), on ωB97X-D3(BJ) structures, with a shared spin–orbit shift and, unless the value is vertical, zero-point energy. A member may never have been made. Each ion has the lowest form that any start reached. Other isomers weren't searched for, and may lie lower. The check that follows covers only the members that are marked as within it. On 23 measured adiabatic ionisation energies of transition metals' compounds (small oxides, carbonyls, Cp compounds and three monofluorides), ωB97M-V is off by a mean of 0.22 eV (2.9%), which passes the limit of 5% that was set beforehand, as do its trends."], "members": [{"member": "RuH", "note": "The methods disagree on the spin of RuH⁺: the triplet is lower in ωB97M-V, by up to 0.20 eV. The relaxed RuH⁺ is taken as the quintet in every method.", "ωB97M-V": 8.23, "PBE0-D3(BJ)": 8.27, "r²SCAN-D4": 8.33, "B2GP-PLYP-D3(BJ)": 8.19, "CCSD(T)": 8.15}, {"member": "RuH(PF3)", "ωB97M-V": 7.76, "PBE0-D3(BJ)": 7.77, "r²SCAN-D4": 7.85, "B2GP-PLYP-D3(BJ)": 7.92, "CCSD(T)": 7.87}, {"member": "RuH(PF3)2", "ωB97M-V": 7.11, "PBE0-D3(BJ)": 7.13, "r²SCAN-D4": 7.11, "B2GP-PLYP-D3(BJ)": 7.14}, {"member": "RuH(PF3)3", "ωB97M-V": 7.21, "PBE0-D3(BJ)": 7.24, "r²SCAN-D4": 7.24, "B2GP-PLYP-D3(BJ)": 7.27}, {"member": "RuH(PF3)4", "ωB97M-V": 7.23, "PBE0-D3(BJ)": 7.3, "r²SCAN-D4": 7.3, "B2GP-PLYP-D3(BJ)": 7.36}], "agreement": {"margin": 0.05, "all methods": {"on_each_member's_sign": {"agree": 5, "disagree": 0}, "on_each_pair's_order": {"agree": 9, "disagree": 0, "too_close_to_tell": 1}}, "PBE0-D3(BJ) against ωB97M-V": {"on_each_member's_sign": {"agree": 5, "disagree": 0}, "on_each_pair's_order": {"agree": 9, "disagree": 0, "too_close_to_tell": 1}, "mean_difference": 0.034, "mean_absolute_difference_as_percent_of_the_mean_size": 0.5, "mean_absolute_difference_in_changes_between_members_as_percent_of_their_mean_size": 5.0}, "r²SCAN-D4 against ωB97M-V": {"on_each_member's_sign": {"agree": 5, "disagree": 0}, "on_each_pair's_order": {"agree": 9, "disagree": 0, "too_close_to_tell": 1}, "mean_difference": 0.058, "mean_absolute_difference_as_percent_of_the_mean_size": 0.8, "mean_absolute_difference_in_changes_between_members_as_percent_of_their_mean_size": 9.3}, "B2GP-PLYP-D3(BJ) against ωB97M-V": {"on_each_member's_sign": {"agree": 5, "disagree": 0}, "on_each_pair's_order": {"agree": 9, "disagree": 0, "too_close_to_tell": 1}, "mean_difference": 0.068, "mean_absolute_difference_as_percent_of_the_mean_size": 1.1, "mean_absolute_difference_in_changes_between_members_as_percent_of_their_mean_size": 17.9}, "CCSD(T) against ωB97M-V": {"on_each_member's_sign": {"agree": 2, "disagree": 0}, "on_each_pair's_order": {"agree": 1, "disagree": 0}, "mean_difference": 0.015, "mean_absolute_difference_as_percent_of_the_mean_size": 1.2, "mean_absolute_difference_in_changes_between_members_as_percent_of_their_mean_size": 40.4}}}, {"quantity": "the adiabatic electron affinity, in eV", "methods_and_checks": ["Single points in PySCF, in a triple-zeta basis with diffuse functions (quadruple zeta for CCSD(T)), on ωB97X-D3(BJ) structures, with a shared spin–orbit shift and, unless the value is vertical, zero-point energy. A member may never have been made. Each ion has the lowest form that any start reached. Other isomers weren't searched for, and may lie lower. The check that follows covers only the members that are marked as within it. On 36 measured adiabatic electron affinities of transition metals' compounds (mostly oxides and carbonyls, with only two halides), ωB97M-V is off by a mean of 0.20 eV (9.8%), which passes the limit of 12% that was set beforehand, as do its trends."], "members": [{"member": "RuH", "note": "In ωB97M-V, RuH⁻ is a mixture of spins (⟨S²⟩ is 2.32, against 2.00 for a pure triplet), and no energy is corrected for that.", "ωB97M-V": 0.66, "PBE0-D3(BJ)": 0.6, "r²SCAN-D4": 0.71, "B2GP-PLYP-D3(BJ)": 0.51, "CCSD(T)": 0.74}, {"member": "RuH(PF3)", "note": "In r²SCAN-D4, RuH(PF3)⁻ slid away from the electronic state that it started in.", "ωB97M-V": 1.32, "PBE0-D3(BJ)": 1.17, "r²SCAN-D4": 1.33, "B2GP-PLYP-D3(BJ)": 1.33, "CCSD(T)": 1.3}, {"member": "RuH(PF3)2", "ωB97M-V": 2.16, "PBE0-D3(BJ)": 2.14, "r²SCAN-D4": 2.18, "B2GP-PLYP-D3(BJ)": 2.45}, {"member": "RuH(PF3)3", "ωB97M-V": 2.86, "PBE0-D3(BJ)": 2.84, "r²SCAN-D4": 2.87, "B2GP-PLYP-D3(BJ)": 3.2}, {"member": "RuH(PF3)4", "ωB97M-V": 3.43, "PBE0-D3(BJ)": 3.37, "r²SCAN-D4": 3.35, "B2GP-PLYP-D3(BJ)": 3.65}], "agreement": {"margin": 0.05, "all methods": {"on_each_member's_sign": {"agree": 5, "disagree": 0}, "on_each_pair's_order": {"agree": 10, "disagree": 0}}, "PBE0-D3(BJ) against ωB97M-V": {"on_each_member's_sign": {"agree": 5, "disagree": 0}, "on_each_pair's_order": {"agree": 10, "disagree": 0}, "mean_difference": -0.062, "mean_absolute_difference_as_percent_of_the_mean_size": 3.0, "mean_absolute_difference_in_changes_between_members_as_percent_of_their_mean_size": 4.2}, "r²SCAN-D4 against ωB97M-V": {"on_each_member's_sign": {"agree": 5, "disagree": 0}, "on_each_pair's_order": {"agree": 10, "disagree": 0}, "mean_difference": 0.002, "mean_absolute_difference_as_percent_of_the_mean_size": 1.6, "mean_absolute_difference_in_changes_between_members_as_percent_of_their_mean_size": 3.8}, "B2GP-PLYP-D3(BJ) against ωB97M-V": {"on_each_member's_sign": {"agree": 5, "disagree": 0}, "on_each_pair's_order": {"agree": 10, "disagree": 0}, "mean_difference": 0.142, "mean_absolute_difference_as_percent_of_the_mean_size": 9.7, "mean_absolute_difference_in_changes_between_members_as_percent_of_their_mean_size": 17.8}, "CCSD(T) against ωB97M-V": {"on_each_member's_sign": {"agree": 2, "disagree": 0}, "on_each_pair's_order": {"agree": 1, "disagree": 0}, "mean_difference": 0.03, "mean_absolute_difference_as_percent_of_the_mean_size": 5.1, "mean_absolute_difference_in_changes_between_members_as_percent_of_their_mean_size": 15.2}}}, {"quantity": "the peak of the total cross section for ionisation by electrons, in Å²", "methods_and_checks": ["The binary-encounter-Bethe (BEB) model, on PySCF's Hartree–Fock orbitals with its threshold moved to DFT's ionisation energy, or on G₀W₀'s levels from ωB97X-D3(BJ). Both have core potentials beyond Ne. On 1 measured peak cross section of a transition metal's compound, BEB on Hartree–Fock's levels is off by 0.30 Å² (2.0%), but that is too few to judge."], "members": [{"member": "RuH", "BEB on Hartree–Fock's levels": 6.95, "BEB on G₀W₀'s levels": 8.12}, {"member": "RuH(PF3)", "BEB on Hartree–Fock's levels": 11.5, "BEB on G₀W₀'s levels": 13.8}, {"member": "RuH(PF3)2", "BEB on Hartree–Fock's levels": 15.4, "BEB on G₀W₀'s levels": 18.9}, {"member": "RuH(PF3)3", "BEB on Hartree–Fock's levels": 19.5, "BEB on G₀W₀'s levels": 23.9}, {"member": "RuH(PF3)4", "BEB on Hartree–Fock's levels": 23.6, "BEB on G₀W₀'s levels": 29.1}], "agreement": {"BEB on G₀W₀'s levels against BEB on Hartree–Fock's levels": {"on_each_member's_sign": {"agree": 5, "disagree": 0}, "on_each_pair's_order": {"agree": 10, "disagree": 0}, "mean_difference": 3.37, "mean_absolute_difference_as_percent_of_the_mean_size": 21.9, "mean_absolute_difference_in_changes_between_members_as_percent_of_their_mean_size": 26.1}}}, {"quantity": "the mean static electronic polarisability, in Å³", "methods_and_checks": ["ωB97M-V without its VV10 term, in PySCF, with all electrons in x2c-TZVPPall and diffuse functions. The polarisability is the electronic part alone, from the dipole in small static fields. The check that follows covers only the members that are marked as within it. On 16 measured polarisabilities (of hydrides, halides, three metallocenes and OsO4), ωB97M-V is off by a mean of 0.31 Å³ (3.6%), which passes the limit of 6% that was set beforehand, as do its trends."], "members": [{"member": "RuH", "ωB97M-V": 7.02}, {"member": "RuH(PF3)", "ωB97M-V": 9.0}, {"member": "RuH(PF3)2", "ωB97M-V": 12.8}, {"member": "RuH(PF3)3", "ωB97M-V": 16.1}, {"member": "RuH(PF3)4", "ωB97M-V": 19.5}]}]}